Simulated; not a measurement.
{"formula": "CaZrAs2", "space_group": "R3m", "property": "electric field gradients and quadrupole couplings", "method": {"name": "r²SCAN", "program": "dft", "known_error": "In our tests on 74 crystals, 83 quadrupole couplings of various elements lay typically 10% from the measured ones, and within 25% four times in five, though small ones can be far off."}, "notes": ["The gradients are for atoms at rest. Vzz is the tensor's principal value of largest size. A coupling is the size of eQVzz/h, for the isotope's tabulated quadrupole moment Q (Stone, IAEA, INDC(NDS)-0833, 2021). A site's number counts its element's sites in the structure's order."], "caution": "Some of these results are doubtful; see the notes after them.", "values": {"sites": {"Ca": {"Vzz_1e21_V_per_m2": -2.07, "asymmetry": 0.0, "isotope": "43Ca", "quadrupole_coupling_size_MHz": 2.04, "highest_NQR_line_MHz": 0.437}, "Zr": {"Vzz_1e21_V_per_m2": -2.9, "asymmetry": 0.0, "isotope": "91Zr", "quadrupole_coupling_size_MHz": 12.3, "highest_NQR_line_MHz": 3.7}, "As1": {"Vzz_1e21_V_per_m2": 0.49, "asymmetry": 0.0, "Vzz_axis": "along c", "isotope": "75As", "quadrupole_coupling_size_MHz": 3.71, "highest_NQR_line_MHz": 1.85}, "As2": {"Vzz_1e21_V_per_m2": -0.33, "asymmetry": 0.0, "Vzz_axis": "along c", "isotope": "75As", "quadrupole_coupling_size_MHz": 2.45, "highest_NQR_line_MHz": 1.22}}}, "structure": {"cell": {"a": 3.943, "c": 20.961}, "sites": [["Ca", "3a", 0, 0, 0], ["Zr", "3a", 0, 0, 0.1711], ["As", "3a", 0, 0, 0.5771], ["As", "3a", 0, 0, 0.7621]], "relaxed_in": "r²SCAN", "starting_structure": "a calculated one from the Alexandria database"}, "ground_state": {"method": "r²SCAN", "program": "dft", "energy_above_hull_meV_per_atom": 87, "magnetic_order": "none"}, "notes_on_the_results": {"notes": ["At As2, a coarser mesh of k-points changes the gradient by 5%.", "By Löwdin's projections, As1's p orbital along the axis of Vzz holds 1.35 electrons, and the two across it 1.36 each on average; As2's p orbital along the axis of Vzz holds 1.36 electrons, and the two across it 1.34 each on average. These counts move charge from anions to cations, so they compare only between sites with like neighbours, and to about 0.03 electron. In our tests an imbalance of under 0.2 electron followed the gradient poorly.", "At Ca and Zr, a coarser mesh of k-points may change the gradient by up to a quarter, or by 0.04 × 10²¹ V/m² where it is small.", "The remaining notes are on the crystal's structure and ground state.", "The crystal lies 87 meV per atom above another structure of this formula, one from Alexandria in space group R-3m."]}, "run_times": {"this_property": ["r²SCAN single point with electric field gradients (4 atoms, 10,976 k-points): 31 s on 16 vCPUs (Intel Xeon).", "r²SCAN single point with electric field gradients (4 atoms, 4,624 k-points): 43 s on 4 vCPUs (Intel Xeon).", "r²SCAN single point (4 atoms, 2,704 k-points): 64 s on 4 vCPUs (Intel Xeon).", "Together these used 15 vCPU-minutes."]}}